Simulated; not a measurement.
{"series": "A molecule parts over two of the surface's atoms (the etchant: HX; the proton's relay: none; the surface: bare hexagonal La₂O₃(0001); the earlier steps: 2 × HX on one La; the atoms to which its halves are drawn: La and O)", "what_changes": "the halogen X", "about": "These values are gathered from the members' own records, and the series may have further members that aren't given here. A pair of members is compared in the methods that have both. The methods disagree on it if two put it in opposite orders, each by more than any stated margin, and it's otherwise too close to tell if one is within that margin. Signs are counted likewise. A percentage is null where the mean size is within the margin. Agreement between methods doesn't show that they're right.", "quantities": [{"quantity": "the adsorption energy, in eV", "methods_and_checks": ["Plane-wave PAW DFT on slabs in VASP 6.6.1, with no zero-point terms. A learned potential proposed the structures, r²SCAN+rVV10 converged them, and any other method is a single point on those. This sort of step hasn't been checked against measurements. Where 17 saddles from the same search were set against experiments, mostly for small molecules on silicon and metals, r²SCAN+rVV10's energy from the gas was off by 0.38 eV on average (70% of their mean size), and too low in 16. These checks, and any counts of repeated searches, are from calculations in our DFT code, another code. The quickest 26 of 28 steps that were searched afresh in both codes had the same sort of outcome, though in one a search found only a part of the path. Their r²SCAN+rVV10 barriers and other energies differed by a mean 0.018 eV (under 2%), and by at most 0.05 eV but for two reaction energies (0.13 and 0.28 eV), whose searches probably found different products. The other 2 weren't compared. RPBE has no dispersion term, so can put a state that dispersion binds, as it does a large adsorbed molecule, far too high. The methods' agreement is therefore also counted without it."], "members": [{"member": "F", "note": "Its own record lists a doubt. In its path's product the new halogen lies nearer to a second cation, La74.", "r²SCAN+rVV10": -1.08, "HSE06-D3(BJ)": -0.96, "rev-vdW-DF2": -0.96, "RPBE": -0.57}, {"member": "Br", "note": "Its own record lists a doubt. In its path's product the new halogen also bridges to a second cation, La74.", "r²SCAN+rVV10": -0.36, "HSE06-D3(BJ)": -0.45, "rev-vdW-DF2": -0.33, "RPBE": 0.03}], "agreement": {"margin": 0.03, "all methods but RPBE": {"on_each_member's_sign": {"agree": 2, "disagree": 0}, "on_each_pair's_order": {"agree": 1, "disagree": 0}}, "all methods": {"on_each_member's_sign": {"agree": 1, "disagree": 0, "too_close_to_tell": 1}, "on_each_pair's_order": {"agree": 1, "disagree": 0}}, "HSE06-D3(BJ) against r²SCAN+rVV10": {"on_each_member's_sign": {"agree": 2, "disagree": 0}, "on_each_pair's_order": {"agree": 1, "disagree": 0}, "mean_difference": 0.015, "mean_absolute_difference_as_percent_of_the_mean_size": 14.6, "mean_absolute_difference_in_changes_between_members_as_percent_of_their_mean_size": 29.2}, "rev-vdW-DF2 against r²SCAN+rVV10": {"on_each_member's_sign": {"agree": 2, "disagree": 0}, "on_each_pair's_order": {"agree": 1, "disagree": 0}, "mean_difference": 0.075, "mean_absolute_difference_as_percent_of_the_mean_size": 10.4, "mean_absolute_difference_in_changes_between_members_as_percent_of_their_mean_size": 12.5}, "RPBE against r²SCAN+rVV10": {"on_each_member's_sign": {"agree": 1, "disagree": 0, "too_close_to_tell": 1}, "on_each_pair's_order": {"agree": 1, "disagree": 0}, "mean_difference": 0.45, "mean_absolute_difference_as_percent_of_the_mean_size": 62.5, "mean_absolute_difference_in_changes_between_members_as_percent_of_their_mean_size": 16.7}}}, {"quantity": "the reaction energy, in eV", "methods_and_checks": ["Plane-wave PAW DFT on slabs in VASP 6.6.1, with no zero-point terms. A learned potential proposed the structures, r²SCAN+rVV10 converged them, and any other method is a single point on those. This sort of step hasn't been checked against measurements. Where 17 saddles from the same search were set against experiments, mostly for small molecules on silicon and metals, r²SCAN+rVV10's energy from the gas was off by 0.38 eV on average (70% of their mean size), and too low in 16. These checks, and any counts of repeated searches, are from calculations in our DFT code, another code. The quickest 26 of 28 steps that were searched afresh in both codes had the same sort of outcome, though in one a search found only a part of the path. Their r²SCAN+rVV10 barriers and other energies differed by a mean 0.018 eV (under 2%), and by at most 0.05 eV but for two reaction energies (0.13 and 0.28 eV), whose searches probably found different products. The other 2 weren't compared. RPBE has no dispersion term, so can put a state that dispersion binds, as it does a large adsorbed molecule, far too high. The methods' agreement is therefore also counted without it."], "members": [{"member": "F", "note": "Its own record lists a doubt. It's to the lowest product found, which is at another bond or site than the path. The lowest product also has La73–O84 parted, which its energy includes.", "r²SCAN+rVV10": -1.71, "HSE06-D3(BJ)": -1.6, "rev-vdW-DF2": -1.48, "RPBE": -1.12}, {"member": "Br", "note": "Its own record lists a doubt. In its path's product the new halogen also bridges to a second cation, La74. Its path ends as *LaBr₂–Br + H (on 1 O), where Br95 is shared with La74.", "r²SCAN+rVV10": -2.27, "HSE06-D3(BJ)": -2.44, "rev-vdW-DF2": -2.03, "RPBE": -1.39}], "agreement": {"margin": 0.03, "all methods but RPBE": {"on_each_member's_sign": {"agree": 2, "disagree": 0}, "on_each_pair's_order": {"agree": 1, "disagree": 0}}, "all methods": {"on_each_member's_sign": {"agree": 2, "disagree": 0}, "on_each_pair's_order": {"agree": 1, "disagree": 0}}, "HSE06-D3(BJ) against r²SCAN+rVV10": {"on_each_member's_sign": {"agree": 2, "disagree": 0}, "on_each_pair's_order": {"agree": 1, "disagree": 0}, "mean_difference": -0.03, "mean_absolute_difference_as_percent_of_the_mean_size": 7.0, "mean_absolute_difference_in_changes_between_members_as_percent_of_their_mean_size": 50.0}, "rev-vdW-DF2 against r²SCAN+rVV10": {"on_each_member's_sign": {"agree": 2, "disagree": 0}, "on_each_pair's_order": {"agree": 1, "disagree": 0}, "mean_difference": 0.235, "mean_absolute_difference_as_percent_of_the_mean_size": 11.8, "mean_absolute_difference_in_changes_between_members_as_percent_of_their_mean_size": 1.8}, "RPBE against r²SCAN+rVV10": {"on_each_member's_sign": {"agree": 2, "disagree": 0}, "on_each_pair's_order": {"agree": 1, "disagree": 0}, "mean_difference": 0.735, "mean_absolute_difference_as_percent_of_the_mean_size": 36.9, "mean_absolute_difference_in_changes_between_members_as_percent_of_their_mean_size": 51.8}}}]}